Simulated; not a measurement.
{"formula": "CaIn2F8", "space_group": "C2/m", "property": "point defect", "of": {"defect": "Sn on In's site"}, "method": {"name": "HSE06 supercell at one k-point, with the atoms held where r²SCAN left them after a search in PBEsol, and corrected for its size", "program": "VASP 6.6.1, with our DFT code for the band gap and the permittivities, and pydefect 0.10.1 for the correction"}, "notes": ["Charges from +1 to −1 were calculated, in a supercell of 88 atoms whose images lie 11.5 Å apart. There, at one mean-value k-point, away from Γ, VASP relaxed eleven defect structures with PBEsol, and then, with r²SCAN, the best at each charge that the defect held. A relaxation stops, often at its first step in the second functional, once it is predicted to gain under 4 meV more in the first or 8 meV in the second, and that gain is counted. One that runs out of steps may have up to 50 meV left. The size correction (after Kumagai and Oba) uses a static permittivity of 5.0 to 10.6 by axis.", "Only the nearest neighbours are listed, so longer bonds may be left out.", "The remaining notes are on the crystal's structure and ground state.", "The gap of a halide in r²SCAN is typically 25 to 35% too narrow, by our tests."], "caution": "Some of these results are doubtful; see the notes after them.", "structure": {"cell": {"a": 8.886, "b": 6.689, "c": 5.512, "beta": 103.21}, "sites": [["Ca", "2a", 0, 0, 0], ["In", "4i", 0.3192, 0, 0.5561], ["F", "4i", 0.1883, 0, 0.811], ["F", "4i", 0.438, 0, 0.2683], ["F", "8j", 0.1433, 0.1921, 0.3206]], "relaxed_in": "r²SCAN", "starting_structure": "a calculated one from the Alexandria database"}, "values": {"host_band_gap_eV": 6.9, "stable_charges": [1, -1], "transition_levels": [{"charges": "+1/-1", "above_valence_band_eV": 5.43, "below_conduction_band_eV": 1.47}]}, "ground_state": {"method": "r²SCAN", "program": "our DFT code", "energy_above_hull_meV_per_atom": 33, "magnetic_order": "none"}, "notes_on_the_results": {"notes": ["VASP then ran HSE06 on three of the defect's structures and on the perfect cell, with the atoms held. Those are the states that were stable in r²SCAN or might become so, and the hybrid hasn't tested any other charge. The valence-band top is the perfect cell's highest level, moved by r²SCAN's step from its k-point to the true top, and the gap of 6.9 eV is HSE06's by our DFT code.", "As the Fermi level rises through the gap, the defect's charge goes from +1 to −1. (+1/−1) lies 5.43 eV above the valence-band top and 1.47 eV below the conduction-band bottom. It takes more than one electron at once (negative U), and there the charge 0 lies 0.30 eV higher.", "Counting from the valence-band top, the study from r²SCAN's energies, in the same gap, has (+1/−1) at 5.46 eV.", "At a charge of +1, it has 7 F at 1.95 to 2.09 Å, where In had 7 F at 2.02 to 2.20 Å. At a charge of −1, it has 6 F at 2.11 to 2.53 Å, where In had 7 F at 2.02 to 2.20 Å (of which 1 F is now 2.68 Å away), and lies 0.3 Å off the site, and one F atom has moved 0.8 Å away from the defect's site.", "HSE06 often makes so wide a gap too narrow, by a few tenths of an eV or, in the widest, by over 2 eV, so levels may lie further from one edge or both than is given, and one just inside the true gap may be missed."], "on_the_method": {"known_error": "Twenty donors' levels were 0.13 eV from measured ones on average, but the eight deeper than 0.1 eV were 0.3 off and the worst 1.2."}}, "run_times": {"this_property": ["Our DFT code, r²SCAN single point (11 atoms, 60 k-points): 13 s on 4 vCPUs (Intel Xeon).", "Our DFT code, HSE06 single point (11 atoms, 36 k-points): 15 s on 16 vCPUs (AMD EPYC).", "Our DFT code, r²SCAN single point with band energies (11 atoms, 147 k-points, bands at 4 k-points): 11 s on 4 vCPUs (Intel Xeon).", "Our DFT code, r²SCAN DFPT Γ-point phonons, permittivity and Born charges with their ground state (11 atoms, 60 k-points, further k-points of its own for the field's response): 20 s on 16 vCPUs (AMD EPYC).", "pydefect, finite-size charge corrections, 12 runs: 2 to 3 s each on 4 vCPUs (AMD EPYC), summing to 25 s.", "Its runs, timed or not, include those on the perfect crystal, and the semilocal search for the defect's structures."]}}